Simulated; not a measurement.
{"formula": "K2NdP5O15", "space_group": "Cc", "property": "Raman spectrum", "method": {"name": "harmonic modes at Γ, from force constants, Born charges and Raman tensors by perturbation theory in r²SCAN, with Placzek's formula for a powder's areas at 532 nm and 300 K, off resonance", "program": "Our DFT code, with our own scripts for the modes, their symmetries and their areas", "known_error": "In our tests on 40 insulators, half of 110 measured Raman lines were met within 1.4%, and nine in ten within 7%; the line of largest area was the one that is measured strongest in 8 of 10 crystals (whose spectra we took from memory), and no efficiency was set against a measured one."}, "notes": ["Strongest means of largest area. Widths aren't calculated, and a narrow line may stand taller.", "Only a few kinds of bond are examined in naming a mode's motion, so it may also stretch others.", "Our tests of these vibrations against measurement had no crystal with a partly filled 4f shell in the core.", "Stability away from Γ wasn't calculated.", "The remaining notes are on the crystal's structure and ground state.", "Nd is calculated as trivalent, with its 4f electrons held in the core, so their moment and levels are left out. Its PAW file is pslibrary's, regenerated with an added f projector that was set by agreement with VASP.", "The gap in r²SCAN is usually too narrow, but the 4f levels that are left out, above all Pr's and Tb's, can really lie inside a wide gap, and make the real one narrower still."], "caution": "Some of these results are doubtful; see the notes after them.", "structure": {"cell": {"a": 8.426, "b": 11.569, "c": 13.31, "beta": 90.7}, "sites": [["K", "4a", 0, 0.1167, 0], ["K", "4a", 0.1748, 0.1946, 0.3039], ["Nd", "4a", 0.1808, 0.4062, 0.8073], ["P", "4a", 0.0149, 0.1056, 0.7319], ["P", "4a", 0.1051, 0.391, 0.5283], ["P", "4a", 0.3604, 0.1269, 0.7154], ["P", "4a", 0.3673, 0.0764, 0.4989], ["P", "4a", 0.3738, 0.3035, 0.0487], ["O", "4a", 0.0168, 0.2276, 0.7676], ["O", "4a", 0.0333, 0.2645, 0.5205], ["O", "4a", 0.1801, 0.4154, 0.4295], ["O", "4a", 0.1942, 0.0584, 0.7239], ["O", "4a", 0.2052, 0.401, 0.6212], ["O", "4a", 0.2042, 0.0495, 0.465], ["O", "4a", 0.2585, 0.2329, 0.1048], ["O", "4a", 0.3239, 0.3648, 0.9557], ["O", "4a", 0.3567, 0.2398, 0.769], ["O", "4a", 0.3679, 0.1571, 0.5982], ["O", "4a", 0.4283, 0.484, 0.2902], ["O", "4a", 0.4467, 0.0372, 0.0424], ["O", "4a", 0.4516, 0.4031, 0.1192], ["O", "4a", 0.474, 0.1368, 0.4271], ["O", "4a", 0.4855, 0.0427, 0.745]], "relaxed_in": "r²SCAN", "starting_structure": "a calculated one from the Materials Project"}, "values": {"lines_allowed_by_symmetry": 135, "strongest_line_cm-1": 1180, "strongest_line_percent_of_area": 20, "strongest_line_efficiency_1e-9_per_cm_per_sr": 37, "total_efficiency_1e-9_per_cm_per_sr": 180, "lines": [{"frequency_cm-1": 43, "symmetry": "A′", "area_percent_of_strongest": null, "kinetic_energy_and_motion": "O 45%, Nd 28%, P 17%"}, {"frequency_cm-1": 51, "symmetry": "A″", "area_percent_of_strongest": "<1", "kinetic_energy_and_motion": "O 48%, K 31%, P 17%"}, {"frequency_cm-1": 56, "symmetry": "A′", "area_percent_of_strongest": 4, "kinetic_energy_and_motion": "K 43%, O 39%"}, {"frequency_cm-1": 57, "symmetry": "A″", "area_percent_of_strongest": 5, "kinetic_energy_and_motion": "O 48%, K 29%, P 15%"}, {"frequency_cm-1": 65, "symmetry": "A′", "area_percent_of_strongest": 3, "kinetic_energy_and_motion": "K 68%, O 20%"}, {"frequency_cm-1": 66, "symmetry": "A″", "area_percent_of_strongest": 1, "kinetic_energy_and_motion": "O 46%, K 39%"}, {"frequency_cm-1": 68, "symmetry": "A″", "area_percent_of_strongest": "<1", "kinetic_energy_and_motion": "O 37%, K 37%, Nd 16%"}, {"frequency_cm-1": 75, "symmetry": "A″", "area_percent_of_strongest": "<1", "kinetic_energy_and_motion": "K 63%, O 27%"}, {"frequency_cm-1": 78, "symmetry": "A′", "area_percent_of_strongest": 2, "kinetic_energy_and_motion": "K 56%, O 31%"}, {"frequency_cm-1": 79, "symmetry": "A′", "area_percent_of_strongest": 2, "kinetic_energy_and_motion": "O 45%, K 32%, P 21%"}, {"frequency_cm-1": 81, "symmetry": "A″", "area_percent_of_strongest": "<1", "kinetic_energy_and_motion": "O 49%, K 22%, Nd 16%"}, {"frequency_cm-1": 82, "symmetry": "A′", "area_percent_of_strongest": 2, "kinetic_energy_and_motion": "K 46%, O 41%"}, {"frequency_cm-1": 87, "symmetry": "A″", "area_percent_of_strongest": 2, "kinetic_energy_and_motion": "K 65%, O 25%"}, {"frequency_cm-1": 89, "symmetry": "A′", "area_percent_of_strongest": 1, "kinetic_energy_and_motion": "O 56%, K 29%"}, {"frequency_cm-1": 93, "symmetry": "A′", "area_percent_of_strongest": 2, "kinetic_energy_and_motion": "K 53%, O 40%"}, {"frequency_cm-1": 94, "symmetry": "A′", "area_percent_of_strongest": "<1", "kinetic_energy_and_motion": "O 49%, K 25%, P 18%"}, {"frequency_cm-1": 98, "symmetry": "A″", "area_percent_of_strongest": 2, "kinetic_energy_and_motion": "K 44%, O 38%"}, {"frequency_cm-1": 102, "symmetry": "A″", "area_percent_of_strongest": "<1", "kinetic_energy_and_motion": "K 43%, O 34%"}, {"frequency_cm-1": 111, "symmetry": "A″", "area_percent_of_strongest": 1, "kinetic_energy_and_motion": "O 60%, K 20%, P 19%"}, {"frequency_cm-1": 111, "symmetry": "A′", "area_percent_of_strongest": "<1", "kinetic_energy_and_motion": "K 43%, O 41%"}, {"frequency_cm-1": 114, "symmetry": "A″", "area_percent_of_strongest": "<1", "kinetic_energy_and_motion": "O 49%, K 30%"}, {"frequency_cm-1": 117, "symmetry": "A″", "area_percent_of_strongest": "<1", "kinetic_energy_and_motion": "O 56%, K 21%, P 18%"}, {"frequency_cm-1": 122, "symmetry": "A′", "area_percent_of_strongest": 3, "kinetic_energy_and_motion": "O 50%, K 19%, Nd 15%"}, {"frequency_cm-1": 125, "symmetry": "A′", "area_percent_of_strongest": 1, "kinetic_energy_and_motion": "O 60%, P 16%"}, {"frequency_cm-1": 130, "symmetry": "A″", "area_percent_of_strongest": "<1", "kinetic_energy_and_motion": "O 65%, P 24%"}, {"frequency_cm-1": 140, "symmetry": "A′", "area_percent_of_strongest": 2, "kinetic_energy_and_motion": "K 38%, O 38%, Nd 20%"}, {"frequency_cm-1": 141, "symmetry": "A″", "area_percent_of_strongest": "<1", "kinetic_energy_and_motion": "O 49%, Nd 32%, P 15%"}, {"frequency_cm-1": 141, "symmetry": "A′", "area_percent_of_strongest": 1, "kinetic_energy_and_motion": "O 60%, K 19%"}, {"frequency_cm-1": 144, "symmetry": "A″", "area_percent_of_strongest": 1, "kinetic_energy_and_motion": "O 39%, Nd 30%, K 22%"}, {"frequency_cm-1": 150, "symmetry": "A″", "area_percent_of_strongest": 1, "kinetic_energy_and_motion": "O 56%, K 18%"}, {"frequency_cm-1": 152, "symmetry": "A″", "area_percent_of_strongest": 1, "kinetic_energy_and_motion": "O 47%, K 31%"}, {"frequency_cm-1": 153, "symmetry": "A′", "area_percent_of_strongest": 1, "kinetic_energy_and_motion": "O 48%, Nd 32%"}, {"frequency_cm-1": 157, "symmetry": "A′", "area_percent_of_strongest": "<1", "kinetic_energy_and_motion": "O 64%"}, {"frequency_cm-1": 159, "symmetry": "A″", "area_percent_of_strongest": "<1", "kinetic_energy_and_motion": "Nd 47%, O 28%, K 16%"}, {"frequency_cm-1": 162, "symmetry": "A′", "area_percent_of_strongest": 4, "kinetic_energy_and_motion": "O 47%, Nd 23%, K 16%"}, {"frequency_cm-1": 169, "symmetry": "A″", "area_percent_of_strongest": "<1", "kinetic_energy_and_motion": "O 52%, K 25%"}, {"frequency_cm-1": 171, "symmetry": "A′", "area_percent_of_strongest": 3, "kinetic_energy_and_motion": "O 73%"}, {"frequency_cm-1": 174, "symmetry": "A″", "area_percent_of_strongest": "<1", "kinetic_energy_and_motion": "O 72%"}, {"frequency_cm-1": 177, "symmetry": "A′", "area_percent_of_strongest": 3, "kinetic_energy_and_motion": "O 48%, K 25%"}, {"frequency_cm-1": 189, "symmetry": "A″", "area_percent_of_strongest": 1, "kinetic_energy_and_motion": "O 81%"}, {"frequency_cm-1": 195, "symmetry": "A′", "area_percent_of_strongest": 4, "kinetic_energy_and_motion": "O 74%"}, {"frequency_cm-1": 198, "symmetry": "A′", "area_percent_of_strongest": 3, "kinetic_energy_and_motion": "O 70%, Nd 17%"}, {"frequency_cm-1": 200, "symmetry": "A″", "area_percent_of_strongest": 2, "kinetic_energy_and_motion": "O 72%"}, {"frequency_cm-1": 221, "symmetry": "A′", "area_percent_of_strongest": 3, "kinetic_energy_and_motion": "O 90%"}, {"frequency_cm-1": 224, "symmetry": "A″", "area_percent_of_strongest": 3, "kinetic_energy_and_motion": "O 88%"}, {"frequency_cm-1": 237, "symmetry": "A′", "area_percent_of_strongest": 3, "kinetic_energy_and_motion": "O 84%, P 15%"}, {"frequency_cm-1": 239, "symmetry": "A″", "area_percent_of_strongest": 1, "kinetic_energy_and_motion": "O 78%, P 18%"}, {"frequency_cm-1": 244, "symmetry": "A′", "area_percent_of_strongest": 11, "kinetic_energy_and_motion": "O 83%, P 17%"}, {"frequency_cm-1": 246, "symmetry": "A″", "area_percent_of_strongest": 1, "kinetic_energy_and_motion": "O 89%"}, {"frequency_cm-1": 261, "symmetry": "A′", "area_percent_of_strongest": 9, "kinetic_energy_and_motion": "O 92%"}, {"frequency_cm-1": 269, "symmetry": "A″", "area_percent_of_strongest": 1, "kinetic_energy_and_motion": "O 89%"}, {"frequency_cm-1": 290, "symmetry": "A″", "area_percent_of_strongest": 3, "kinetic_energy_and_motion": "O 92%"}, {"frequency_cm-1": 290, "symmetry": "A′", "area_percent_of_strongest": 3, "kinetic_energy_and_motion": "O 93%"}, {"frequency_cm-1": 297, "symmetry": "A′", "area_percent_of_strongest": 2, "kinetic_energy_and_motion": "O 90%"}, {"frequency_cm-1": 302, "symmetry": "A″", "area_percent_of_strongest": 1, "kinetic_energy_and_motion": "O 91%"}, {"frequency_cm-1": 311, "symmetry": "A″", "area_percent_of_strongest": "<1", "kinetic_energy_and_motion": "O 85%"}, {"frequency_cm-1": 314, "symmetry": "A′", "area_percent_of_strongest": 2, "kinetic_energy_and_motion": "O 85%"}, {"frequency_cm-1": 316, "symmetry": "A″", "area_percent_of_strongest": 10, "kinetic_energy_and_motion": "O 89%"}, {"frequency_cm-1": 317, "symmetry": "A′", "area_percent_of_strongest": 3, "kinetic_energy_and_motion": "O 90%"}, {"frequency_cm-1": 339, "symmetry": "A″", "area_percent_of_strongest": 8, "kinetic_energy_and_motion": "O 88%"}, {"frequency_cm-1": 342, "symmetry": "A′", "area_percent_of_strongest": 4, "kinetic_energy_and_motion": "O 88%"}, {"frequency_cm-1": 352, "symmetry": "A′", "area_percent_of_strongest": 7, "kinetic_energy_and_motion": "O 89%"}, {"frequency_cm-1": 359, "symmetry": "A′", "area_percent_of_strongest": 9, "kinetic_energy_and_motion": "O 83%, P 16%"}, {"frequency_cm-1": 359, "symmetry": "A″", "area_percent_of_strongest": 2, "kinetic_energy_and_motion": "O 87%"}, {"frequency_cm-1": 361, "symmetry": "A″", "area_percent_of_strongest": 5, "kinetic_energy_and_motion": "O 83%, P 15%"}, {"frequency_cm-1": 388, "symmetry": "A″", "area_percent_of_strongest": 2, "kinetic_energy_and_motion": "O 81%, P 18%"}, {"frequency_cm-1": 389, "symmetry": "A′", "area_percent_of_strongest": 3, "kinetic_energy_and_motion": "O 79%, P 20%"}, {"frequency_cm-1": 393, "symmetry": "A′", "area_percent_of_strongest": 7, "kinetic_energy_and_motion": "O 87%"}, {"frequency_cm-1": 397, "symmetry": "A″", "area_percent_of_strongest": "<1", "kinetic_energy_and_motion": "O 87%"}, {"frequency_cm-1": 424, "symmetry": "A″", "area_percent_of_strongest": "<1", "kinetic_energy_and_motion": "O 82%, P 17%"}, {"frequency_cm-1": 425, "symmetry": "A′", "area_percent_of_strongest": 2, "kinetic_energy_and_motion": "O 83%, P 16%"}, {"frequency_cm-1": 441, "symmetry": "A″", "area_percent_of_strongest": 1, "kinetic_energy_and_motion": "O 87%"}, {"frequency_cm-1": 441, "symmetry": "A′", "area_percent_of_strongest": 2, "kinetic_energy_and_motion": "O 85%"}, {"frequency_cm-1": 452, "symmetry": "A′", "area_percent_of_strongest": 2, "kinetic_energy_and_motion": "O 55%, P 45%"}, {"frequency_cm-1": 454, "symmetry": "A″", "area_percent_of_strongest": "<1", "kinetic_energy_and_motion": "O 55%, P 45%"}, {"frequency_cm-1": 467, "symmetry": "A″", "area_percent_of_strongest": "<1", "kinetic_energy_and_motion": "O 72%, P 28%"}, {"frequency_cm-1": 467, "symmetry": "A′", "area_percent_of_strongest": 1, "kinetic_energy_and_motion": "O 70%, P 30%"}, {"frequency_cm-1": 470, "symmetry": "A′", "area_percent_of_strongest": 3, "kinetic_energy_and_motion": "O 81%, P 19%"}, {"frequency_cm-1": 474, "symmetry": "A″", "area_percent_of_strongest": "<1", "kinetic_energy_and_motion": "O 81%, P 18%"}, {"frequency_cm-1": 485, "symmetry": "A′", "area_percent_of_strongest": 2, "kinetic_energy_and_motion": "O 61%, P 38%"}, {"frequency_cm-1": 490, "symmetry": "A″", "area_percent_of_strongest": 1, "kinetic_energy_and_motion": "O 66%, P 34%"}, {"frequency_cm-1": 494, "symmetry": "A′", "area_percent_of_strongest": 3, "kinetic_energy_and_motion": "O 76%, P 23%"}, {"frequency_cm-1": 496, "symmetry": "A″", "area_percent_of_strongest": 1, "kinetic_energy_and_motion": "O 79%, P 21%"}, {"frequency_cm-1": 510, "symmetry": "A′", "area_percent_of_strongest": 5, "kinetic_energy_and_motion": "O 72%, P 28%"}, {"frequency_cm-1": 514, "symmetry": "A″", "area_percent_of_strongest": 2, "kinetic_energy_and_motion": "O 69%, P 31%"}, {"frequency_cm-1": 520, "symmetry": "A′", "area_percent_of_strongest": 2, "kinetic_energy_and_motion": "O 70%, P 29%"}, {"frequency_cm-1": 539, "symmetry": "A″", "area_percent_of_strongest": "<1", "kinetic_energy_and_motion": "O 72%, P 27%"}, {"frequency_cm-1": 544, "symmetry": "A′", "area_percent_of_strongest": 1, "kinetic_energy_and_motion": "O 75%, P 24%"}, {"frequency_cm-1": 553, "symmetry": "A″", "area_percent_of_strongest": "<1", "kinetic_energy_and_motion": "O 75%, P 24%"}, {"frequency_cm-1": 560, "symmetry": "A″", "area_percent_of_strongest": "<1", "kinetic_energy_and_motion": "O 72%, P 27%"}, {"frequency_cm-1": 561, "symmetry": "A′", "area_percent_of_strongest": 3, "kinetic_energy_and_motion": "O 73%, P 27%"}, {"frequency_cm-1": 577, "symmetry": "A″", "area_percent_of_strongest": 1, "kinetic_energy_and_motion": "O 74%, P 26%"}, {"frequency_cm-1": 577, "symmetry": "A′", "area_percent_of_strongest": 1, "kinetic_energy_and_motion": "O 76%, P 23%"}, {"frequency_cm-1": 587, "symmetry": "A″", "area_percent_of_strongest": "<1", "kinetic_energy_and_motion": "O 70%, P 30%"}, {"frequency_cm-1": 588, "symmetry": "A′", "area_percent_of_strongest": 2, "kinetic_energy_and_motion": "O 69%, P 31%"}, {"frequency_cm-1": 678, "symmetry": "A″", "area_percent_of_strongest": "<1", "kinetic_energy_and_motion": "O 56%, P 44%"}, {"frequency_cm-1": 679, "symmetry": "A′", "area_percent_of_strongest": 70, "kinetic_energy_and_motion": "O 55%, P 45%"}, {"frequency_cm-1": 690, "symmetry": "A″", "area_percent_of_strongest": "<1", "kinetic_energy_and_motion": "P 53%, O 47%"}, {"frequency_cm-1": 691, "symmetry": "A′", "area_percent_of_strongest": "<1", "kinetic_energy_and_motion": "P 53%, O 47%"}, {"frequency_cm-1": 726, "symmetry": "A′", "area_percent_of_strongest": 11, "kinetic_energy_and_motion": "O 59%, P 41%"}, {"frequency_cm-1": 728, "symmetry": "A″", "area_percent_of_strongest": "<1", "kinetic_energy_and_motion": "O 58%, P 42%"}, {"frequency_cm-1": 768, "symmetry": "A′", "area_percent_of_strongest": "<1", "kinetic_energy_and_motion": "P 66%, O 34%; stretches P–O"}, {"frequency_cm-1": 769, "symmetry": "A″", "area_percent_of_strongest": "<1", "kinetic_energy_and_motion": "P 66%, O 34%; stretches P–O"}, {"frequency_cm-1": 795, "symmetry": "A″", "area_percent_of_strongest": "<1", "kinetic_energy_and_motion": "P 62%, O 38%; stretches P–O"}, {"frequency_cm-1": 796, "symmetry": "A′", "area_percent_of_strongest": "<1", "kinetic_energy_and_motion": "P 63%, O 37%; stretches P–O"}, {"frequency_cm-1": 893, "symmetry": "A″", "area_percent_of_strongest": 1, "kinetic_energy_and_motion": "O 85%, P 15%; stretches P–O"}, {"frequency_cm-1": 894, "symmetry": "A′", "area_percent_of_strongest": "<1", "kinetic_energy_and_motion": "O 85%, P 15%; stretches P–O"}, {"frequency_cm-1": 969, "symmetry": "A′", "area_percent_of_strongest": 6, "kinetic_energy_and_motion": "O 80%, P 20%; stretches P–O"}, {"frequency_cm-1": 987, "symmetry": "A′", "area_percent_of_strongest": 2, "kinetic_energy_and_motion": "O 82%, P 18%; stretches P–O"}, {"frequency_cm-1": 988, "symmetry": "A″", "area_percent_of_strongest": 3, "kinetic_energy_and_motion": "O 82%, P 18%; stretches P–O"}, {"frequency_cm-1": 1008, "symmetry": "A″", "area_percent_of_strongest": 1, "kinetic_energy_and_motion": "O 79%, P 21%; stretches P–O"}, {"frequency_cm-1": 1037, "symmetry": "A′", "area_percent_of_strongest": 4, "kinetic_energy_and_motion": "O 83%, P 17%; stretches P–O"}, {"frequency_cm-1": 1038, "symmetry": "A″", "area_percent_of_strongest": 1, "kinetic_energy_and_motion": "O 83%, P 17%; stretches P–O"}, {"frequency_cm-1": 1081, "symmetry": "A′", "area_percent_of_strongest": 4, "kinetic_energy_and_motion": "O 82%, P 18%; stretches P–O"}, {"frequency_cm-1": 1083, "symmetry": "A″", "area_percent_of_strongest": 11, "kinetic_energy_and_motion": "O 84%, P 16%; stretches P–O"}, {"frequency_cm-1": 1087, "symmetry": "A″", "area_percent_of_strongest": 2, "kinetic_energy_and_motion": "O 91%; stretches P–O"}, {"frequency_cm-1": 1087, "symmetry": "A′", "area_percent_of_strongest": 3, "kinetic_energy_and_motion": "O 86%; stretches P–O"}, {"frequency_cm-1": 1094, "symmetry": "A′", "area_percent_of_strongest": 3, "kinetic_energy_and_motion": "O 78%, P 22%; stretches P–O"}, {"frequency_cm-1": 1100, "symmetry": "A″", "area_percent_of_strongest": 2, "kinetic_energy_and_motion": "O 72%, P 28%; stretches P–O"}, {"frequency_cm-1": 1125, "symmetry": "A′", "area_percent_of_strongest": 6, "kinetic_energy_and_motion": "O 75%, P 25%; stretches P–O"}, {"frequency_cm-1": 1142, "symmetry": "A′", "area_percent_of_strongest": 2, "kinetic_energy_and_motion": "O 76%, P 24%; stretches P–O"}, {"frequency_cm-1": 1143, "symmetry": "A″", "area_percent_of_strongest": "<1", "kinetic_energy_and_motion": "O 72%, P 28%; stretches P–O"}, {"frequency_cm-1": 1146, "symmetry": "A″", "area_percent_of_strongest": 3, "kinetic_energy_and_motion": "O 75%, P 25%; stretches P–O"}, {"frequency_cm-1": 1174, "symmetry": "A″", "area_percent_of_strongest": 1, "kinetic_energy_and_motion": "O 70%, P 30%; stretches P–O"}, {"frequency_cm-1": 1180, "symmetry": "A′", "area_percent_of_strongest": 100, "kinetic_energy_and_motion": "O 71%, P 29%; stretches P–O"}, {"frequency_cm-1": 1223, "symmetry": "A′", "area_percent_of_strongest": 5, "kinetic_energy_and_motion": "O 54%, P 46%; stretches P–O"}, {"frequency_cm-1": 1238, "symmetry": "A′", "area_percent_of_strongest": 7, "kinetic_energy_and_motion": "O 55%, P 45%; stretches P–O"}, {"frequency_cm-1": 1240, "symmetry": "A″", "area_percent_of_strongest": 6, "kinetic_energy_and_motion": "O 55%, P 45%; stretches P–O"}, {"frequency_cm-1": 1241, "symmetry": "A″", "area_percent_of_strongest": 4, "kinetic_energy_and_motion": "O 55%, P 45%; stretches P–O"}, {"frequency_cm-1": 1247, "symmetry": "A′", "area_percent_of_strongest": 4, "kinetic_energy_and_motion": "O 54%, P 46%; stretches P–O"}, {"frequency_cm-1": 1251, "symmetry": "A″", "area_percent_of_strongest": 2, "kinetic_energy_and_motion": "O 54%, P 46%; stretches P–O"}, {"frequency_cm-1": 1282, "symmetry": "A″", "area_percent_of_strongest": 2, "kinetic_energy_and_motion": "O 56%, P 44%; stretches P–O"}, {"frequency_cm-1": 1283, "symmetry": "A′", "area_percent_of_strongest": 5, "kinetic_energy_and_motion": "O 56%, P 44%; stretches P–O"}, {"frequency_cm-1": 1292, "symmetry": "A′", "area_percent_of_strongest": 4, "kinetic_energy_and_motion": "O 56%, P 44%; stretches P–O"}, {"frequency_cm-1": 1318, "symmetry": "A″", "area_percent_of_strongest": 2, "kinetic_energy_and_motion": "O 56%, P 44%; stretches P–O"}], "optical_modes_by_where_symmetry_allows_them": {"Raman and infrared": "67A′ + 68A″"}, "mean_electronic_permittivity": 2.5}, "ground_state": {"method": "r²SCAN", "program": "our DFT code", "energy_above_hull_meV_per_atom": 5, "magnetic_order_without_4f_moments": "none"}, "notes_on_the_results": {"notes": ["Its lines under 50 cm⁻¹ aren't counted among the strongest, in the shares or in the efficiencies. They lie close to the laser's own line, and their areas go nearly as the inverse square of an unsure frequency. As calculated, and in percent of the strongest line above 50 cm⁻¹, the area is 5 at 43 cm⁻¹.", "The line at 679 cm⁻¹ is 70% as strong as the strongest, so the calculation's error could make them change places.", "In the vibration at 1180 cm⁻¹, with the largest move of an atom taken as 0.1 Å, the first-order changes of length include −0.04 to +0.14 Å for P–O (1.47 to 1.62 Å long, and changing most at 1.48), −0.08 to −0.04 Å for Nd–O (2.35 to 2.63 Å long, and changing most at 2.42) and −0.07 to +0.01 Å for K–O (2.63 to 3.14 Å long, and changing most at 2.79).", "For the three strongest lines above 50 cm⁻¹, the sites with at least 15% of the kinetic energy are: none in the A′ line at 1180 cm⁻¹; none in the A′ line at 679 cm⁻¹; O9 (16%) in the A″ line at 1083 cm⁻¹. An element's sites are numbered in the structure's order.", "Polar modes are given at their transverse frequencies, with only the Raman area that is scattered within about 15 cm⁻¹ of those. Their longitudinal and oblique waves scatter at other frequencies, up to 1327 cm⁻¹, and are left out of the lines, the total and the shares."]}, "run_times": {"this_property": ["Our DFT code, r²SCAN DFPT Γ-point phonons, permittivity and Born charges with their ground state (46 atoms, 18 k-points): 8.4 min on one H100 GPU.", "Our DFT code, r²SCAN DFPT Raman tensors and χ⁽²⁾ with their ground state (46 atoms, 18 k-points): 20 min on 32 vCPUs (Intel Xeon).", "Together these used 11 vCPU-hours and 8.4 min of an H100."]}}